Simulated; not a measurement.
{"formula": "GdAl2", "space_group": "Fd-3m", "property": "relaxed structure and ground state", "method": {"name": "optB88-vdW", "program": "VASP 6.6.1", "in_general": "The crystal is relaxed with density functional theory in VASP, a plane-wave PAW code, using optB88-vdW, a nonlocal van der Waals functional, with spin. DFT starts from a learned potential's guess (PET-MAD or PET-OMat) where that lies near the starting structure, and from the starting structure too where the guess goes far. A few collinear magnetic orders are tried wherever a moment survives, and the relaxation keeps the starting symmetry unless such an order lowers it. All this is at 0 K, for perfectly ordered crystals, without zero-point energy, spin–orbit coupling or a Hubbard U. VASP gives the energies, forces and stresses, and our own optimiser moves the atoms and the cell, with the stress corrected for the finite cutoff."}, "structure": {"origin_choice": 2, "cell": {"a": 7.907}, "sites": [["Gd", "8a", 0.125, 0.125, 0.125], ["Al", "16d", 0.5, 0.5, 0.5]], "relaxed_in": "optB88-vdW", "starting_structure": "a calculated one from the Materials Project", "before_relaxation": {"space_group": "Fd-3m", "origin_choice": 2, "cell": {"a": 7.884}, "sites": [["Gd", "8a", 0.125, 0.125, 0.125], ["Al", "16d", 0.5, 0.5, 0.5]]}}, "values": {"volume_Å3_per_atom": 20.6, "density_g_per_cm3": 5.68, "formation_energy_eV_per_atom": -0.552, "band_gap_eV": 0.0, "magnetic_order": "ferromagnetic", "net_spin_moment_μB_per_formula_unit": 7.35, "largest_atomic_spin_moment_μB": 7.14}, "notes_on_the_results": {"notes": ["Relaxed GdAl₂: space group Fd-3m, 6 atoms in the primitive cell, 20.60 Å³ per atom, 5.68 g/cm³", "Neighbours: Gd has 12 Al at 3.28 Å and 4 Gd at 3.42 Å. Al has 6 Al at 2.80 Å and 6 Gd at 3.28 Å [icosahedron].", "Formation energy: −0.552 eV per atom, from hcp Gd (space group P6_3/mmc, antiferromagnetic in optB88-vdW, unlike the real metal) and fcc Al (space group Fm-3m).", "Magnetism: ferromagnetic, with a net moment of 7.35 μB per formula unit (μ₀M = 1.387 T). The moments within atomic spheres, whose radii are about 0.4 of each atom's shortest bond and so grow with it, are Gd 7.14 μB.", "This is the lowest state found from six collinear starts. On the structure relaxed from parallel spins, rougher runs with fewer k-points give the states these energies in meV per Gd, by the share of Gd–Gd pairs that are opposed: parallel, 0; 1/4 at 3.42 Å and 3/4 at 6.56 Å, +15.7; 1/4 at 3.42 Å and 7/12 at 6.56 Å, +17.4; half at 3.42 Å and half at 6.56 Å, +26; all at 3.42 Å and all at 6.56 Å, +30. With each relaxed and with the full k-points, the best other state lies 16.2 meV per Gd higher. The list leaves out further states, from +39 up.", "Band gap (optB88-vdW): none, so it is a metal. The density of states at the Fermi level, averaged over about 0.1 eV, is 0.62 per eV per atom. Its spin polarisation is 40%, in favour of the minority spin."]}, "run_times": {"this_calculation": ["VASP, optB88-vdW single point, 10 runs (spin-polarised): from 31 s (6 atoms, 6×6×6 k-mesh, light settings) to 4.2 min (12 atoms, 256 k-points) on 16 vCPUs, summing to 16 min.", "VASP, optB88-vdW single point (24 atoms, 64 k-points, spin-polarised, light settings): 9.2 min on 32 vCPUs (AMD EPYC).", "The learned potential PET-OMat, finite-difference Hessian to precondition DFT's relaxation, 2 runs: 8 s (6 atoms) and 9 s (12 atoms) on 4 vCPUs (Intel Xeon).", "VASP, optB88-vdW relaxation, 2 runs (spin-polarised, 3 steps): 2.2 min (6 atoms, 6×6×6 k-mesh) and 15 min (12 atoms, 256 k-points) on 16 vCPUs (Intel Xeon).", "VASP, optB88-vdW single point with band energies (6 atoms, 8×8×8 k-mesh, bands at 45 k-points, spin-polarised): 1.9 min on 16 vCPUs (Intel Xeon).", "Together these used 14 vCPU-hours."]}}